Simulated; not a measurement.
{"material": "amorphous SiO₂/largely crystalline HfO₂ with an oxide layer of 50% Po and 50% Ta", "family": "dipole layers between amorphous silica and largely crystalline hafnia", "design": {"dopant": "Po", "codopant": "Ta", "share": 50}, "added_cations_1e14_per_cm2": {"Po": 3.63, "Ta": 3.63}, "method": "Learned potentials made this structure. NEP89 quenched the two films, and PET-MAD relaxed them, and then, with every mass set to 25 u, melted the middle of the stack at 5000 K, held it at 3200 K for 4.5 ps, cooled it to 1400 K in 9 ps and then to 100 K, and relaxed it. r²SCAN at 500 eV (PAW, Γ point, dipole correction) then relaxed it for up to 12 steps, towards 0.12 eV/Å. Atoms tagged 0 stayed where the potentials put them, and those tagged 2 moved as one body. The undoped stacks' and crystalline oxides' values were calculated beforehand in the DFT code, with the same PAW files. A threshold shift is the vacuum step of a blank, which is the same stack with a layer of HfO₂, less this stack's.", "check_against_measurements": "This method missed its check: for six elements, differences between mean shifts were 0.32 V off, where 0.25 was allowed and predicting no change gives 0.44. That supports a large change's direction, and not its size. The other quantities are unchecked. No measured shift was compared for Po.", "limits": "There is no silicon channel, gate metal or fixed charge, and the layer was put at the interface by hand. The potentials have no explicit long-range electrostatics. PET-MAD's energies favour large dipoles more than r²SCAN's do, so it probably exaggerates differences between layers. The slab's free faces can set its gap. The melt's height is fixed by an assumed volume for each oxide, which the added thickness mostly repeats.", "note": "This is one small glass. Its step scatters from glass to glass by 0.6 to 1.2 V, depending on the layer, so only the mean of many is a prediction. A state's shares are as the DFT code divides it among the atoms, and another division would give other shares.", "zero_of_the_shifts": "The blank only adds HfO₂ to HfO₂, which should shift nothing, yet its vacuum step lies 0.26 ± 0.05 V from that of the stack with no layer, for an unknown cause. So the zero of these shifts is unsure by about that much, and those from the blank were mostly more negative than the measured ones.", "threshold_shift_of_all_cells_V": {"mean": -0.796, "standard_error": 0.076, "cells": 125, "mean_from_the_stack_with_no_layer": -0.512}, "r2SCAN": {"vacuum_step_hafnia_less_silica_eV": -0.837, "slab_gap_eV": 2.829, "highest_filled_state_shares": {"O": 0.95, "Si": 0.0, "Hf": 0.05, "Ta": 0.0, "Po": 0.0}, "lowest_empty_state_shares": {"O": 0.45, "Si": 0.01, "Hf": 0.03, "Ta": 0.03, "Po": 0.48}, "threshold_shift_V": -0.113, "largest_force_left_eV_per_angstrom": 0.1, "dopants": {"Po": {"effective_coordination_number": 3.28, "oxygen_bond_angstrom": 2.028, "share_of_its_oxygens_on_Si": 0.42, "share_of_its_oxygens_on_Hf": 0.25}, "Ta": {"effective_coordination_number": 5.37, "oxygen_bond_angstrom": 1.967, "share_of_its_oxygens_on_Si": 0.05, "share_of_its_oxygens_on_Hf": 0.81}}, "Si_O_Si_bridges": 44, "oxygens_on_one_Si": 8, "O_O_bonds": 0}, "structure_from_the_learned_potentials": {"cell_angstrom": [10.5, 10.5, 30.0], "elements": "O O O O Si O O Si O O O Si O O Si O O Si O O O O O O O O O O Si O Si O Si O O Si O Si O O O O Si O Si O O Si O O Si Si Si O O Si O O O O O Si Si O Si Si O Si Si Si O O O O O O O O O O Hf Hf Hf Hf Hf O Hf O O Hf Hf O O O O O O O O Hf O O O Hf Hf O Hf O O Hf Hf O Hf O O Hf O O O O O O Hf O O Hf Hf Hf O O Hf Hf Hf O Hf O O O O O O O O O O Ta Po O O O Ta O O Po O Ta O O O O O O O Po Ta Po O O O O", "tags": "01000010101100001000110010110110011101110110101010101000111111100011011021212121222121112212122222112212122111122221211112211211211122221111122111111111111111111111111111", "positions_angstrom": [[1.927, 1.31, 7.854], [6.712, 7.065, 12.352], [3.949, 4.829, 6.082], [0.362, 1.265, 5.733], [1.901, 1.433, 6.221], [4.692, 8.739, 5.598], [2.221, 2.984, 11.94], [2.369, 4.428, 6.212], [0.166, 1.685, 12.961], [0.579, 6.617, 7.656], [9.587, 5.452, 16.901], [3.956, 5.562, 13.137], [9.398, 4.539, 7.434], [5.057, 4.369, 8.283], [8.849, 8.543, 6.278], [2.846, 0.21, 5.706], [0.575, 9.677, 12.065], [0.757, 1.27, 8.97], [10.086, 7.746, 5.557], [2.122, 8.178, 6.077], [8.511, 1.684, 11.294], [0.358, 6.515, 12.224], [7.41, 8.107, 5.645], [7.438, 3.297, 8.659], [6.089, 2.302, 10.251], [5.612, 6.641, 6.892], [4.654, 7.939, 9.754], [2.095, 8.071, 10.572], [5.364, 5.053, 6.852], [10.29, 3.995, 12.029], [3.499, 2.682, 12.866], [6.166, 9.104, 7.717], [8.04, 3.655, 7.182], [4.15, 1.357, 12.188], [0.206, 5.218, 9.771], [8.452, 8.728, 9.343], [9.86, 1.13, 8.166], [1.264, 6.545, 13.588], [3.021, 2.378, 14.377], [0.579, 2.321, 10.159], [2.357, 2.89, 5.659], [7.817, 10.262, 9.586], [7.164, 6.387, 10.934], [6.804, 4.389, 6.371], [0.663, 2.679, 11.748], [1.598, 4.3, 7.668], [4.054, 9.274, 11.921], [5.981, 8.136, 6.409], [6.444, 0.212, 11.758], [1.528, 5.65, 5.458], [4.843, 0.114, 11.451], [9.491, 1.085, 6.578], [6.128, 3.777, 9.458], [8.904, 10.156, 6.127], [3.611, 9.394, 7.904], [0.962, 7.053, 6.139], [4.442, 4.033, 12.804], [9.841, 8.505, 10.191], [7.382, 7.619, 9.88], [1.123, 10.331, 9.631], [6.301, 5.102, 10.41], [7.232, 1.04, 10.551], [3.656, 7.932, 11.051], [8.875, 8.168, 7.852], [4.966, 9.235, 8.795], [0.256, 5.11, 8.172], [3.971, 6.572, 11.865], [10.151, 5.398, 11.274], [3.306, 9.262, 6.305], [0.816, 9.092, 10.585], [4.924, 0.019, 9.798], [8.444, 2.309, 6.358], [2.536, 6.466, 24.48], [2.569, 0.054, 20.672], [2.532, 1.216, 24.483], [7.335, 10.155, 18.869], [6.034, 8.906, 24.539], [1.741, 7.998, 17.258], [4.281, 1.256, 22.529], [5.951, 1.206, 15.707], [9.535, 5.095, 23.009], [4.284, 2.509, 24.113], [0.785, 7.758, 24.11], [7.503, 1.184, 20.446], [7.783, 7.759, 24.11], [4.849, 5.227, 18.445], [0.876, 4.417, 20.228], [9.333, 0.299, 20.729], [7.783, 1.259, 22.528], [0.784, 2.508, 24.111], [2.372, 9.21, 18.686], [2.535, 8.906, 24.542], [0.462, 6.366, 14.934], [0.786, 3.98, 22.722], [0.78, 1.257, 22.527], [2.535, 3.657, 24.54], [9.533, 6.463, 24.481], [7.781, 6.508, 22.526], [6.87, 5.051, 16.064], [1.105, 6.172, 16.845], [6.032, 6.465, 24.481], [9.534, 3.654, 24.534], [2.386, 5.376, 13.521], [2.537, 10.345, 23.014], [9.701, 2.533, 17.35], [6.034, 1.216, 24.483], [6.034, 5.095, 23.01], [9.709, 0.664, 18.11], [2.258, 2.601, 20.314], [7.927, 6.4, 20.472], [0.729, 1.003, 20.078], [7.784, 9.231, 22.723], [6.034, 10.345, 23.013], [9.535, 8.903, 24.534], [6.035, 3.657, 24.537], [5.63, 9.173, 19.517], [4.282, 6.506, 22.524], [5.931, 7.242, 16.899], [3.763, 7.963, 19.54], [1.912, 0.716, 18.402], [6.105, 7.463, 20.342], [4.284, 3.979, 22.723], [4.284, 7.757, 24.111], [7.843, 3.036, 20.172], [4.262, 10.282, 18.491], [7.785, 2.509, 24.111], [6.857, 2.935, 15.619], [6.462, 3.871, 19.043], [4.284, 9.229, 22.724], [2.688, 5.223, 20.878], [2.827, 3.246, 16.149], [4.37, 6.165, 20.256], [9.536, 10.344, 23.011], [0.788, 9.231, 22.724], [2.535, 5.094, 23.01], [7.784, 3.981, 22.722], [5.937, 10.417, 20.959], [5.436, 2.168, 19.647], [6.09, 5.035, 20.819], [8.749, 8.125, 20.156], [4.916, 3.746, 15.951], [9.534, 1.212, 24.483], [0.783, 6.506, 22.526], [0.894, 3.27, 16.577], [7.347, 2.88, 13.656], [8.058, 6.441, 16.802], [8.616, 1.325, 13.417], [8.159, 7.037, 14.979], [3.782, 9.749, 15.099], [7.639, 3.026, 17.564], [3.576, 1.564, 19.402], [10.463, 2.816, 19.341], [9.585, 5.221, 20.883], [1.389, 9.863, 13.914], [10.048, 9.492, 14.565], [9.196, 9.38, 18.815], [2.07, 7.962, 13.618], [1.096, 5.514, 18.71], [3.545, 2.534, 17.829], [8.874, 2.079, 15.542], [2.938, 5.32, 16.407], [0.518, 9.313, 19.465], [7.593, 5.688, 18.619], [8.218, 8.195, 13.396], [4.961, 5.678, 16.332], [5.552, 9.734, 15.856], [4.71, 6.139, 14.475], [8.621, 5.787, 11.225], [8.857, 8.163, 17.436], [6.882, 9.474, 14.197]]}, "structure_after_r2SCAN": {"cell_angstrom": [10.5, 10.5, 30.0], "elements": "O O O O Si O O Si O O O Si O O Si O O Si O O O O O O O O O O Si O Si O Si O O Si O Si O O O O Si O Si O O Si O O Si Si Si O O Si O O O O O Si Si O Si Si O Si Si Si O O O O O O O O O O Hf Hf Hf Hf Hf O Hf O O Hf Hf O O O O O O O O Hf O O O Hf Hf O Hf O O Hf Hf O Hf O O Hf O O O O O O Hf O O Hf Hf Hf O O Hf Hf Hf O Hf O O O O O O O O O O Ta Po O O O Ta O O Po O Ta O O O O O O O Po Ta Po O O O O", "tags": "01000010101100001000110010110110011101110110101010101000111111100011011021212121222121112212122222112212122111122221211112211211211122221111122111111111111111111111111111", "positions_angstrom": [[1.927, 1.31, 7.854], [6.642, 6.931, 12.314], [3.949, 4.829, 6.082], [0.362, 1.265, 5.733], [1.901, 1.433, 6.221], [4.692, 8.739, 5.598], [2.193, 2.808, 11.89], [2.369, 4.428, 6.212], [0.052, 1.673, 12.943], [0.579, 6.617, 7.656], [9.363, 4.934, 16.685], [3.824, 5.472, 13.138], [9.398, 4.539, 7.434], [5.057, 4.369, 8.283], [8.849, 8.543, 6.278], [2.846, 0.21, 5.706], [0.767, 9.749, 12.088], [0.757, 1.27, 8.97], [10.086, 7.746, 5.557], [2.122, 8.178, 6.077], [8.49, 1.664, 11.196], [0.219, 6.544, 12.187], [7.41, 8.107, 5.645], [7.438, 3.297, 8.659], [6.056, 2.248, 10.188], [5.612, 6.641, 6.892], [4.661, 7.914, 9.739], [2.109, 8.052, 10.576], [5.364, 5.053, 6.852], [10.336, 4.003, 12.035], [3.442, 2.558, 12.857], [6.166, 9.104, 7.717], [8.04, 3.655, 7.182], [4.204, 1.289, 12.207], [0.222, 5.22, 9.764], [8.467, 8.71, 9.353], [9.86, 1.13, 8.166], [1.108, 6.423, 13.556], [2.901, 2.151, 14.322], [0.522, 2.333, 10.134], [2.357, 2.89, 5.659], [7.787, 10.228, 9.534], [7.13, 6.314, 10.901], [6.804, 4.389, 6.371], [0.612, 2.633, 11.737], [1.598, 4.3, 7.668], [4.108, 9.186, 11.941], [5.981, 8.136, 6.409], [6.477, 0.158, 11.725], [1.528, 5.65, 5.458], [4.865, 0.04, 11.47], [9.491, 1.085, 6.578], [6.106, 3.74, 9.44], [8.904, 10.156, 6.127], [3.611, 9.394, 7.904], [0.962, 7.053, 6.139], [4.335, 3.941, 12.839], [9.848, 8.561, 10.238], [7.419, 7.58, 9.896], [1.14, 10.338, 9.632], [6.231, 5.057, 10.392], [7.21, 1.009, 10.484], [3.671, 7.874, 11.047], [8.875, 8.168, 7.852], [4.966, 9.235, 8.795], [0.256, 5.11, 8.172], [3.929, 6.509, 11.881], [10.108, 5.366, 11.242], [3.306, 9.262, 6.305], [0.855, 9.108, 10.61], [4.912, -0.009, 9.816], [8.444, 2.309, 6.358], [2.287, 5.756, 24.315], [2.355, -0.59, 20.55], [2.283, 0.506, 24.318], [7.126, 9.643, 18.637], [5.785, 8.196, 24.373], [1.579, 7.505, 17.145], [4.032, 0.546, 22.363], [5.777, 0.961, 15.584], [9.286, 4.384, 22.843], [4.035, 1.799, 23.947], [0.536, 7.048, 23.945], [7.195, 0.555, 20.297], [7.534, 7.049, 23.945], [4.637, 4.716, 18.344], [0.618, 3.885, 20.088], [9.082, -0.282, 20.5], [7.534, 0.548, 22.362], [0.535, 1.798, 23.946], [2.192, 8.66, 18.626], [2.286, 8.196, 24.377], [0.251, 6.108, 14.844], [0.537, 3.27, 22.557], [0.531, 0.547, 22.361], [2.285, 2.947, 24.375], [9.284, 5.753, 24.315], [7.532, 5.798, 22.36], [6.621, 4.787, 15.929], [0.892, 5.715, 16.727], [5.783, 5.755, 24.315], [9.285, 2.944, 24.368], [2.232, 5.279, 13.377], [2.287, 9.634, 22.848], [9.518, 2.066, 17.234], [5.785, 0.506, 24.318], [5.785, 4.385, 22.844], [9.519, 0.148, 17.834], [2.072, 1.985, 20.246], [7.706, 5.861, 20.338], [0.527, 0.443, 19.996], [7.535, 8.521, 22.557], [5.785, 9.635, 22.847], [9.286, 8.193, 24.368], [5.786, 2.946, 24.372], [5.492, 8.434, 19.216], [4.033, 5.796, 22.358], [5.714, 6.927, 17.11], [3.553, 7.343, 19.4], [1.743, 0.168, 18.322], [5.852, 6.837, 20.297], [4.035, 3.269, 22.558], [4.035, 7.047, 23.945], [7.654, 2.385, 19.948], [4.085, 9.679, 18.387], [7.535, 1.799, 23.946], [6.696, 2.693, 15.473], [6.246, 3.276, 18.935], [4.035, 8.519, 22.558], [2.444, 4.597, 20.709], [2.714, 2.82, 16.171], [4.135, 5.582, 20.182], [9.287, 9.634, 22.845], [0.539, 8.521, 22.559], [2.285, 4.384, 22.845], [7.534, 3.271, 22.556], [5.726, 9.646, 20.746], [5.27, 1.549, 19.583], [5.862, 4.386, 20.664], [8.442, 7.59, 19.916], [4.746, 3.43, 15.936], [9.285, 0.502, 24.318], [0.534, 5.795, 22.361], [0.763, 2.755, 16.516], [7.251, 2.714, 13.542], [7.906, 6.012, 16.759], [8.55, 1.196, 13.284], [7.845, 6.756, 14.95], [3.578, 9.658, 15.0], [7.465, 2.639, 17.377], [3.391, 0.947, 19.362], [10.289, 2.246, 19.217], [9.318, 4.608, 20.728], [1.257, 9.689, 14.03], [9.85, 9.28, 14.43], [9.013, 8.926, 18.652], [1.917, 7.826, 13.731], [0.748, 5.024, 18.58], [3.432, 1.962, 17.793], [8.734, 1.778, 15.376], [2.725, 4.888, 16.368], [0.303, 8.794, 19.335], [7.4, 5.149, 18.491], [8.078, 7.984, 13.468], [4.76, 5.356, 16.375], [5.343, 9.54, 15.75], [4.48, 5.988, 14.551], [8.56, 5.638, 11.14], [8.814, 7.676, 17.262], [6.716, 9.278, 14.159]]}, "run_times": ["melt and quench of 2 cells with the learned potential PET-MAD, 64 runs (170 atoms): 2,126 to 9,686 s each on 4 vCPUs (AMD EPYC, Intel Xeon).", "r²SCAN relaxation, 126 runs (170 atoms): 477 to 2,727 s each on 16 vCPUs (AMD EPYC, Intel Xeon).", "HSE06 single point, 4 runs (170 atoms): 732 to 1,342 s each on 16 vCPUs (AMD EPYC, Intel Xeon)."]}